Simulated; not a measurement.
{"material": "amorphous Al₃₆Zr₃₃Hf₃₁ oxide", "family": "amorphous high-κ oxides", "design": {"base": "Al", "second": "Zr", "second_percent": 33, "third": "Hf", "third_percent": 31, "fourth": null, "fourth_percent": 0, "nitrogen": 0}, "nominal_atomic_percent": {"Al": 12.77, "Hf": 10.99, "O": 64.54, "Zr": 11.7}, "method": "One cell of this glass, which learned potentials quenched from the melt and DFT then relaxed. One cell's values scatter about the glass's. Springs kept the hot anions from pairing. So fast a quench leaves more disorder than a real glass has, and the composition may really crystallise or unmix. VASP then calculated the cells in r²SCAN+rVV10 at one k-point, without spin. A cell counts as relaxed if no force is over 0.15 eV/Å. A learned potential proposes how the ions follow a strain or a field, and directions in which it slides are pinned. That can leave one cell's modulus a fifth too high. The moduli are Voigt's averages, an upper bound. Neighbours are counted within 1.32 times the cation's usual distance to its three nearest anions, and their means are over the cations. The mean bond length averages each kind of bond's median. The formation energy is from the elements' crystals and molecules, whose runs had their own cutoff and k-meshes, with no correction. The electrons' responses are plain r²SCAN's. The spectrum is of independent electrons on a finer mesh, with the empty bands raised by HSE06's shift. Tauc's line is fitted where α is 30,000 to 200,000 per cm, and no gap is given where it ends well below the cells' lowest transitions. The index is at 633 nm, from ε∞ in a finite field, with that spectrum's dispersion.", "check_against_measurements": {"summary": "Against measurements on dense films and bulk glasses of oxides and oxynitrides, this method's mean error, and its root-mean-square error in a change, were: density 1% low and 5% (45 cases); Young's modulus 18% low and 21% (29 cases); index 1% high and 3% (34 cases); dielectric constant κ 3% low and 37% (76 cases); Tauc gap 13% low and 23% (31 cases, and 1 with no value). Over amorphous materials of all sorts, they were 1% high and 2% for 50 bond lengths, and 1% high and 13% for 53 coordination numbers. No formation energy or thermal conductivity was compared.", "properties": {"density": {"bar": "met", "least_change_taken_as_resolved": "12%"}, "Young's modulus": {"bar": "missed, with an error in a change of 21% (23% among films), against a bar of 11% and 64% for predicting no change", "least_change_taken_as_resolved": "26%"}, "refractive index": {"bar": "missed, with an error in a change of 4.1% among films, against a bar of 3.5% and 19% for predicting no change", "least_change_taken_as_resolved": "7%"}, "dielectric constant κ": {"bar": "missed, with an error in a change of 37% (45% among films), against a bar of 15% and 90% for predicting no change", "least_change_taken_as_resolved": "57%"}, "Tauc gap": {"bar": "missed, with an error in a change of 23%, against a bar of 9% and 39% for predicting no change", "least_change_taken_as_resolved": "26%"}, "mean bond length": {"bar": "missed, with an error in a change of 2.7% among films, against a bar of 2% and 22% for predicting no change", "least_change_taken_as_resolved": "4%"}, "mean coordination number": {"bar": "missed, with an error in a change of 13% (15% among films), against a bar of 10% and 69% for predicting no change", "least_change_taken_as_resolved": "17%"}}}, "known_limit": "In the comparison with measurements, five of nine films with much La or Zr had a calculated κ of 1.6 to 1.8 times the measured one, though two of LaLuO₃ had a third too little. So a rise in κ that comes from adding either may not be real.", "atoms_in_the_cell": {"Al": 14, "Hf": 11, "O": 67, "Zr": 12}, "density_g_per_cm3": 6.108, "youngs_modulus_gpa": 151.877, "mean_coordination": 5.919, "mean_bond_length_angstrom": 2.036, "formation_energy_ev_per_atom": -3.53, "bulk_modulus_gpa": 121.98, "shear_modulus_gpa": 58.754, "failures": [], "structure_from_the_learned_potential": {"cubic_cell_side_angstrom": 10.697, "positions_angstrom": {"Al": [[1.097, 3.141, 0.368], [3.914, 2.144, 2.0], [3.465, 2.993, 4.595], [5.324, 10.325, 1.014], [0.046, 9.535, 4.337], [0.524, 0.647, 1.86], [1.686, 7.502, 6.176], [3.831, 5.375, 6.824], [8.63, 10.052, 0.313], [1.552, 9.817, 7.446], [6.205, 2.17, 10.431], [2.721, 2.223, 7.079], [6.257, 8.678, 3.559], [0.874, 9.103, 10.137]], "Hf": [[1.108, 5.231, 8.531], [9.072, 5.312, 0.002], [6.28, 7.233, 0.516], [3.722, 8.014, 9.255], [9.028, 2.387, 9.16], [3.121, 9.972, 3.184], [8.282, 10.474, 5.721], [7.849, 1.442, 2.163], [6.01, 4.283, 1.862], [6.018, 2.743, 6.967], [7.56, 4.149, 4.511]], "O": [[10.503, 3.815, 7.679], [7.463, 5.543, 1.224], [3.765, 1.428, 3.657], [5.521, 3.831, 10.503], [10.268, 6.308, 9.303], [1.05, 2.281, 1.885], [5.269, 9.988, 2.875], [7.827, 3.388, 2.716], [6.423, 9.366, 5.204], [3.083, 6.766, 5.47], [0.548, 6.271, 6.704], [2.905, 8.099, 2.722], [9.497, 0.371, 1.682], [9.859, 8.75, 0.042], [7.354, 4.359, 6.606], [7.322, 7.988, 2.346], [7.429, 0.657, 4.004], [4.231, 2.022, 6.107], [7.767, 6.701, 9.809], [2.533, 9.841, 9.153], [1.86, 4.642, 10.322], [10.095, 6.228, 1.609], [5.232, 6.561, 9.586], [6.444, 0.657, 6.638], [10.09, 0.464, 5.0], [1.073, 1.916, 9.754], [5.196, 9.092, 8.062], [8.119, 4.309, 9.062], [8.311, 6.712, 7.348], [8.783, 5.937, 4.612], [7.874, 2.371, 0.288], [7.122, 10.488, 1.234], [2.799, 8.431, 7.277], [1.524, 0.873, 7.152], [7.416, 9.01, 9.95], [9.532, 3.59, 5.194], [6.294, 2.643, 4.957], [1.177, 10.493, 3.282], [3.99, 4.545, 5.258], [1.872, 2.713, 5.4], [2.166, 5.568, 2.721], [0.94, 9.041, 5.789], [6.836, 2.023, 8.699], [1.979, 7.719, 10.562], [5.732, 2.071, 1.66], [5.063, 4.297, 7.898], [5.389, 0.567, 10.147], [5.132, 7.529, 4.187], [4.846, 8.725, 0.306], [9.015, 8.929, 4.494], [10.128, 3.629, 10.578], [4.086, 3.725, 2.891], [1.227, 10.401, 0.563], [0.25, 9.034, 8.434], [2.999, 6.162, 8.387], [9.088, 1.527, 7.183], [2.546, 3.99, 7.585], [3.668, 2.076, 8.673], [3.812, 9.949, 5.093], [3.211, 2.731, 0.461], [8.179, 9.429, 7.441], [6.119, 5.178, 3.696], [4.942, 6.07, 1.604], [3.625, 0.367, 1.376], [8.71, 0.41, 9.579], [0.244, 8.028, 3.238], [5.305, 6.53, 6.868]], "Zr": [[2.703, 0.884, 10.151], [9.044, 8.127, 8.792], [9.455, 5.23, 6.54], [4.692, 8.3, 6.11], [6.712, 5.721, 8.253], [1.406, 7.038, 1.807], [3.73, 3.987, 9.545], [5.445, 0.636, 4.761], [6.721, 10.46, 8.615], [3.984, 5.918, 3.602], [10.67, 2.111, 6.003], [9.077, 7.219, 3.145]]}}, "structure_relaxed_by_dft": {"cubic_cell_side_angstrom": 10.702, "positions_angstrom": {"Al": [[1.099, 3.143, 0.363], [3.92, 2.142, 2.0], [3.464, 2.999, 4.597], [5.319, 10.324, 1.015], [0.046, 9.538, 4.338], [0.517, 0.637, 1.85], [1.694, 7.504, 6.172], [3.837, 5.379, 6.829], [8.627, 10.048, 0.317], [1.566, 9.82, 7.449], [6.209, 2.176, 10.436], [2.725, 2.223, 7.089], [6.262, 8.693, 3.565], [0.879, 9.107, 10.135]], "Hf": [[1.108, 5.232, 8.533], [9.075, 5.313, 0.002], [6.28, 7.225, 0.525], [3.728, 8.01, 9.264], [9.025, 2.39, 9.164], [3.12, 9.982, 3.194], [8.283, 10.485, 5.721], [7.852, 1.437, 2.157], [6.016, 4.275, 1.866], [6.026, 2.744, 6.971], [7.561, 4.152, 4.519]], "O": [[10.51, 3.82, 7.677], [7.459, 5.543, 1.227], [3.764, 1.431, 3.661], [5.525, 3.837, 10.503], [10.262, 6.301, 9.301], [1.03, 2.275, 1.873], [5.265, 9.994, 2.878], [7.808, 3.378, 2.729], [6.427, 9.379, 5.209], [3.098, 6.772, 5.475], [0.561, 6.276, 6.712], [2.901, 8.108, 2.718], [9.495, 0.352, 1.684], [9.868, 8.758, 0.035], [7.359, 4.352, 6.616], [7.314, 7.998, 2.344], [7.429, 0.664, 4.001], [4.234, 2.027, 6.114], [7.768, 6.702, 9.821], [2.544, 9.843, 9.152], [1.86, 4.647, 10.33], [10.093, 6.244, 1.597], [5.231, 6.552, 9.601], [6.454, 0.664, 6.64], [10.101, 0.461, 5.013], [1.096, 1.933, 9.739], [5.201, 9.105, 8.07], [8.116, 4.31, 9.07], [8.316, 6.713, 7.356], [8.788, 5.941, 4.617], [7.875, 2.394, 0.295], [7.112, 10.497, 1.228], [2.803, 8.423, 7.286], [1.532, 0.872, 7.163], [7.43, 9.012, 9.949], [9.53, 3.59, 5.201], [6.289, 2.645, 4.959], [1.168, 10.484, 3.267], [3.993, 4.548, 5.262], [1.872, 2.712, 5.407], [2.175, 5.564, 2.723], [0.959, 9.049, 5.784], [6.834, 2.023, 8.711], [1.984, 7.721, 10.554], [5.734, 2.069, 1.653], [5.062, 4.297, 7.893], [5.384, 0.573, 10.157], [5.145, 7.538, 4.192], [4.852, 8.727, 0.306], [9.012, 8.941, 4.482], [10.134, 3.629, 10.575], [4.099, 3.721, 2.894], [1.227, 10.417, 0.543], [0.257, 9.035, 8.432], [3.009, 6.152, 8.396], [9.074, 1.54, 7.186], [2.546, 3.988, 7.594], [3.682, 2.081, 8.676], [3.811, 9.947, 5.099], [3.211, 2.733, 0.467], [8.189, 9.444, 7.445], [6.119, 5.18, 3.701], [4.941, 6.065, 1.603], [3.623, 0.366, 1.383], [8.707, 0.419, 9.598], [0.241, 8.021, 3.248], [5.305, 6.537, 6.886]], "Zr": [[2.718, 0.884, 10.152], [9.05, 8.134, 8.794], [9.463, 5.241, 6.532], [4.702, 8.307, 6.114], [6.714, 5.717, 8.267], [1.411, 7.033, 1.804], [3.732, 3.998, 9.551], [5.447, 0.645, 4.769], [6.72, 10.469, 8.619], [4.0, 5.921, 3.602], [10.676, 2.12, 6.016], [9.075, 7.225, 3.141]]}}, "run_times": ["melt and quench on the learned potential PET-MAD-S 1.6 (with VASP's single points, to correct its pressure), 6 runs (96 to 104 atoms): 4,998 to 7,477 s each on 4 vCPUs (AMD EPYC).", "r²SCAN+rVV10 relaxation in VASP, 6 runs (96 to 104 atoms): 308 to 840 s each on 16 vCPUs (AMD EPYC, Intel Xeon).", "r²SCAN response to a field in VASP, 4 runs (96 to 104 atoms): 979 to 2,296 s each on 16 vCPUs (AMD EPYC, Intel Xeon).", "r²SCAN+rVV10 force constants in VASP, 4 runs (96 to 104 atoms): 503 to 751 s each on 16 vCPUs (AMD EPYC, Intel Xeon).", "r²SCAN+rVV10 elastic constants in VASP, 6 runs (96 to 104 atoms): 718 to 1,347 s each on 16 vCPUs (AMD EPYC, Intel Xeon).", "HSE06 levels in VASP, 4 runs (96 to 104 atoms): 165 to 339 s each on 16 vCPUs (AMD EPYC, Intel Xeon).", "r²SCAN optical spectrum in VASP, 4 runs (96 to 104 atoms): 488 to 2,161 s each on 16 vCPUs (AMD EPYC)."]}